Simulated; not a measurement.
{"property": "hyperfine couplings of a paramagnetic defect, as ESR and ENDOR would see them", "host": "wurtzite AlN", "formula": "AlN", "defect": "Ge on a site of Al next to Si on a site of Al", "symbol": "Ge_Al–Si_Al", "charge": 1, "spin_S": "1/2", "method": "Every coupling is calculated by DFT, and not measured, in the plane-wave PAW program VASP 6.6.1 (a patched build), with the tensors as in Szász, Hornos, Marsman and Gali (Phys. Rev. B 88, 075202). Each is under its method's name: the screened hybrid HSE06; DD-PBE0, an unscreened hybrid with a share of 1/ε∞ = 0.236 of exact exchange (with ε∞ from r²SCAN in our DFT code); the meta-GGA r²SCAN; or the GGA PBEsol. With less exact exchange a trapped carrier tends to spread further. The cell has 160 sites, on r²SCAN's lattice from our DFT code, with the Γ point alone, a cutoff of 400 eV and the PAW files Al_GW, Ge_d_GW, N and Si_GW. The starting structure and the spin came from an earlier search over sites, shapes and spins, in r²SCAN and HSE06 in our DFT code. HSE06 relaxed it at that spin, aiming at forces under 0.05 eV/Å. Each method was then made self-consistent at that one structure and spin, from HSE06's orbitals. To show the one k-point's error, which is probably smaller in the hybrids, PBEsol was also run on a 2×2×2 Monkhorst–Pack mesh. The contact term includes VASP's perturbative term for the core's polarisation at N, which VASP finds with a GGA's potential in every method. It leaves out the frozen core's polarisation at Al, Ge and Si. The calculation is scalar-relativistic, with no spin–orbit coupling, and so has no g shift and no orbital term. It has no vibrations either. Nuclear spins, moments and abundances are from EasySpin's table, after Stone (IAEA INDC(NDS)-0658 and 0650).", "lab_check": "For nuclei other than transition-metal guests' own, the method passed its check against 73 measured couplings of 45 centres: HSE06's median error in a coupling's size was 7%, with 65 within 30%. DD-PBE0's was 7%, r²SCAN's 10% and PBEsol's 19%. HSE06's median error in 16 measured quadrupole couplings' sizes was 8%, and 58 of 71 centres had the point group of their source's model. Signs weren't checked, and many of the measured values were read from abstracts or from others' tables. Another 8 measured centres have no finished calculation.", "known_error": "In tests in HSE06 on a few centres, the largest coupling of the atom with the most spin changed by up to 7% in a cell twice as large (5 centres, in SiC, AlN, Si₃N₄ and HfO₂), by up to 3% with a higher cutoff and finer grids (9 centres), and by under 1% when relaxed further (10). In the first two of those tests, weaker couplings changed by up to 11% and 6%. All of those were at the Γ point. For five more centres in smaller cells of InGaZnO₄, In₂O₃ and ZnO, three of them at a mean-value point, the higher cutoff and finer grids changed none by over 4%. In narrower gaps the spin reaches further, and the errors are larger: for Se⁺ in Si, in PBEsol, 512 sites on a mesh changed the nearest Si's coupling by about 20%, and a weaker one by over a factor of two. Each PAW file was tested on a few small radicals or free ions, against all-electron X2C in PySCF in the same functional, with the coupling's operator by our own code. Each isotope below has VASP's error in a for the worst test with s-like spin, and for the worst with pure p or d spin, whose a comes from polarisation alone, where there was such a test. Those errors are percentages of the all-electron HSE06 value, and a positive one lies on the side away from zero. With p or d spin, much of r²SCAN's and PBEsol's difference from HSE06 in a is this error in the core's treatment, so b and the atoms' spins compare the functionals more fairly. The field gradients weren't tested in that way. Quadrupole couplings of B, Zn, Ga, Ge and In may be somewhat off. Searching 61 defects again, with three times the random moves, found a lower state at 7 of their 183 stable charges (4%).", "definitions": "Couplings are for H = S·A·I, with the state's whole spin S, and include the sign of the isotope's magnetic moment. The isotropic part a is the contact term. The axial part b is half of the dipolar principal value of largest size, so an axial tensor has a + 2b along its axis and a − b across it. At g = 2, 28.0 MHz splits a line by 1 mT. Vzz is the electric field gradient's principal value of largest size, and η is |Vxx − Vyy|/|Vzz|. In the methods other than HSE06, b and Vzz are from the principal values whose axes lie nearest to HSE06's. An atom's spin is the net spin, in electrons, of all the space that is nearer to it than to any other atom, so a vacancy's is shared among its neighbours. The parts by angular momentum are those within its PAW sphere, which misses much of a diffuse orbital and can take in some of a neighbour's. Places are in Å from the defect's middle. They and the axes are in the Cartesian frame of the primitive cell below. A small v is a vacancy.", "notes": ["In the search this charge was never the lowest, at any Fermi level in the gap, so it would be seen only out of equilibrium, as after light or irradiation.", "The quadrupole coupling of Al may be somewhat too small, through its PAW file."], "structure_in_HSE06": {"in_words": "One Ge lies on a 4-fold site of Al, with 4 N at 1.93 to 2.24 Å. One Si lies on a 4-fold site of Al, with 4 N at 1.72 to 1.80 Å. Those two atoms are 3.22 Å apart.", "atoms_as_element_x_y_z_spin": ["Ge -0.79 0.46 1.32 0.32", "Si 0.79 -0.46 -1.32 0.02", "N 0.96 -0.56 0.39 0.23", "N 2.22 0.43 -1.88 0.01", "N 0.74 -2.14 -1.88 0.01", "N -0.70 0.40 -1.82 0.00", "N -2.38 -0.40 0.65 0.06", "N -0.85 2.27 0.65 0.06", "N -0.89 0.51 3.28 0.14"]}, "spin_on_all_atoms_by_element": {"HSE06": {"Al": 0.1, "Ge": 0.32, "N": 0.56, "Si": 0.02}, "DD-PBE0": {"Al": 0.1, "Ge": 0.31, "N": 0.57, "Si": 0.02}, "r²SCAN": {"Al": 0.09, "Ge": 0.31, "N": 0.57, "Si": 0.02}, "PBEsol": {"Al": 0.13, "Ge": 0.28, "N": 0.57, "Si": 0.03}, "PBEsol on the mesh": {"Al": 0.11, "Ge": 0.29, "N": 0.57, "Si": 0.03}}, "isotopes": {"⁷³Ge": {"I": "9/2", "γ/2π_MHz/T": -1.49, "Q_barn": -0.19, "natural_abundance_percent": 7.73, "tests_on_radicals": {"with s-like spin": {"all_electron_a_in_HSE06_MHz": -209, "VASP's_error_percent": {"HSE06": -3, "r²SCAN": -4, "PBEsol": 0}}, "with pure p spin": {"all_electron_a_in_HSE06_MHz": -60.2, "VASP's_error_percent": {"HSE06": -12, "r²SCAN": -18, "PBEsol": 1}}, "VASP's_error_in_b_in_HSE06_percent": -1}}, "²⁹Si": {"I": "1/2", "γ/2π_MHz/T": -8.465, "natural_abundance_percent": 4.6832, "tests_on_radicals": {"with s-like spin": {"all_electron_a_in_HSE06_MHz": -416, "VASP's_error_percent": {"HSE06": 1, "r²SCAN": -5, "PBEsol": 2}}, "with pure p spin": {"all_electron_a_in_HSE06_MHz": -145, "VASP's_error_percent": {"HSE06": 3, "r²SCAN": -15, "PBEsol": 8}}, "VASP's_error_in_b_in_HSE06_percent": -1}}, "¹⁴N": {"I": "1", "γ/2π_MHz/T": 3.078, "Q_barn": 0.02044, "natural_abundance_percent": 99.632, "tests_on_radicals": {"with s-like spin": {"all_electron_a_in_HSE06_MHz": 127, "VASP's_error_percent": {"HSE06": 2, "r²SCAN": 13, "PBEsol": 5}}, "with pure p spin": {"all_electron_a_in_HSE06_MHz": 26.2, "VASP's_error_percent": {"HSE06": 6, "r²SCAN": 67, "PBEsol": 22}}, "VASP's_error_in_b_in_HSE06_percent": 3}}, "²⁷Al": {"I": "5/2", "γ/2π_MHz/T": 11.103, "Q_barn": 0.1466, "natural_abundance_percent": 100.0, "tests_on_radicals": {"with s-like spin": {"all_electron_a_in_HSE06_MHz": 640, "VASP's_error_percent": {"HSE06": -1, "r²SCAN": -5, "PBEsol": 0}}, "with pure p spin": {"all_electron_a_in_HSE06_MHz": -118, "VASP's_error_percent": {"HSE06": 4, "r²SCAN": 11, "PBEsol": -4}}, "VASP's_error_in_b_in_HSE06_percent": 0}}}, "about_the_shells": "No symmetry was imposed on the runs. The approximate point group has those of the crystal's operations that keep the nearby atoms within 0.07 Å (0.2 Å in a flexible network, if its bonds match), and the main spins and their couplings within 15%, in HSE06 or on a mesh if one was run. Spins and tensors are averaged over it, since the supercell and its k-point often have less symmetry than the defect. Where they split like nuclei by more than that, the group found is too low. A shell is the nuclei of one element that lie about as far from the defect's middle and whose principal values match within about 5% of the largest, by symmetry or by chance. Its values are their mean, and its place, neighbours and axis are those of one of them. Only the defect's own atoms, those with the most spin and the most strongly coupled are given, and none that lies nearly as close to the defect's image in the next cell. The values are for one frozen structure, whose spin can be gathered on fewer atoms than ESR finds. A real centre that hops or tunnels between like distortions shows their average, and one on another of the host's sites may differ.", "approximate_point_group": "Cs", "shells": [{"nucleus": "⁷³Ge", "count": 1, "role": "the defect's own and the one with the most spin in HSE06", "place_Å": "-0.79 0.46 1.32", "neighbours": "4 N at 1.93 to 2.24 Å", "spin_on_each_atom": {"HSE06": 0.316, "DD-PBE0": 0.314, "r²SCAN": 0.314, "PBEsol": 0.282, "PBEsol on the mesh": 0.295}, "spin_in_its_sphere_in_HSE06": {"s": 0.191, "p": 0.069, "d": 0.001}, "isotropic_a_MHz": {"HSE06": -719, "DD-PBE0": -718, "r²SCAN": -713, "PBEsol": -654, "PBEsol on the mesh": -681}, "axial_b_MHz": {"HSE06": -9.03, "DD-PBE0": -8.96, "r²SCAN": -8.65, "PBEsol": -6.89, "PBEsol on the mesh": -7.37}, "principal_values_in_HSE06_MHz": [-737, -711, -708], "axis_of_b_in_HSE06": "0.87 -0.50 0.02", "quadrupole_coupling_eQVzz/h_MHz": {"HSE06": 19.1, "DD-PBE0": 18.8, "r²SCAN": 18.2, "PBEsol": 12.6, "PBEsol on the mesh": 13.6}, "η_in_HSE06": 0.69}, {"nucleus": "²⁹Si", "count": 1, "role": "the defect's own", "place_Å": "0.79 -0.46 -1.32", "from_the_nearest_atom_with_the_most_spin_Å": 3.22, "neighbours": "4 N at 1.72 to 1.80 Å", "spin_on_each_atom": {"HSE06": 0.024, "DD-PBE0": 0.024, "r²SCAN": 0.023, "PBEsol": 0.025, "PBEsol on the mesh": 0.027}, "spin_in_its_sphere_in_HSE06": {"p": 0.006, "d": 0.006}, "isotropic_a_MHz": {"PBEsol": -4.4, "PBEsol on the mesh": -1.75}, "axial_b_MHz": {"HSE06": -3.22, "DD-PBE0": -3.23, "r²SCAN": -3.36, "PBEsol": -3.14, "PBEsol on the mesh": -3.44}, "principal_values_in_HSE06_MHz": [-7.29, 2.5, 2.27], "axis_of_b_in_HSE06": "0.73 -0.42 0.54"}, {"nucleus": "¹⁴N", "count": 1, "place_Å": "0.96 -0.56 0.39", "from_the_nearest_atom_with_the_most_spin_Å": 2.24, "neighbours": "1 Si at 1.72 Å, 2 Al at 1.89 Å and 1 Ge at 2.24 Å", "spin_on_each_atom": {"HSE06": 0.228, "DD-PBE0": 0.228, "r²SCAN": 0.228, "PBEsol": 0.207, "PBEsol on the mesh": 0.213}, "spin_in_its_sphere_in_HSE06": {"s": 0.033, "p": 0.137}, "isotropic_a_MHz": {"HSE06": 97.9, "DD-PBE0": 97.4, "r²SCAN": 101, "PBEsol": 84.4, "PBEsol on the mesh": 80.9}, "core's_part_of_a_in_HSE06_MHz": -8.91, "axial_b_MHz": {"HSE06": 10.3, "DD-PBE0": 10.3, "r²SCAN": 10.4, "PBEsol": 9.03, "PBEsol on the mesh": 9.41}, "principal_values_in_HSE06_MHz": [118, 87.6, 87.5], "axis_of_b_in_HSE06": "0.75 -0.43 -0.50", "quadrupole_coupling_eQVzz/h_MHz": {"HSE06": -0.78, "DD-PBE0": -0.79, "r²SCAN": -0.83, "PBEsol": -0.84, "PBEsol on the mesh": -0.79}, "η_in_HSE06": 0.41}, {"nucleus": "¹⁴N", "count": 1, "place_Å": "-0.89 0.51 3.28", "from_the_nearest_atom_with_the_most_spin_Å": 1.96, "neighbours": "3 Al at 1.87 to 1.91 Å and 1 Ge at 1.96 Å", "spin_on_each_atom": {"HSE06": 0.143, "DD-PBE0": 0.143, "r²SCAN": 0.145, "PBEsol": 0.133, "PBEsol on the mesh": 0.137}, "spin_in_its_sphere_in_HSE06": {"s": 0.02, "p": 0.086}, "isotropic_a_MHz": {"HSE06": 61.1, "DD-PBE0": 61.0, "r²SCAN": 64.9, "PBEsol": 57.5, "PBEsol on the mesh": 56.0}, "core's_part_of_a_in_HSE06_MHz": -5.63, "axial_b_MHz": {"HSE06": 6.63, "DD-PBE0": 6.65, "r²SCAN": 6.79, "PBEsol": 5.95, "PBEsol on the mesh": 6.17}, "principal_values_in_HSE06_MHz": [74.3, 54.6, 54.3], "axis_of_b_in_HSE06": "-0.30 0.17 0.94", "quadrupole_coupling_eQVzz/h_MHz": {"HSE06": 1.51, "DD-PBE0": 1.51, "r²SCAN": 1.51, "PBEsol": 1.54, "PBEsol on the mesh": 1.45}, "η_in_HSE06": 0.08}, {"nucleus": "¹⁴N", "count": 2, "place_Å": "-2.38 -0.40 0.65", "from_the_nearest_atom_with_the_most_spin_Å": 1.93, "neighbours": "3 Al at 1.90 to 1.91 Å and 1 Ge at 1.93 Å", "spin_on_each_atom": {"HSE06": 0.057, "DD-PBE0": 0.058, "r²SCAN": 0.058, "PBEsol": 0.059, "PBEsol on the mesh": 0.06}, "spin_in_its_sphere_in_HSE06": {"s": 0.009, "p": 0.032}, "isotropic_a_MHz": {"HSE06": 28.3, "DD-PBE0": 28.4, "r²SCAN": 30.2, "PBEsol": 30.5, "PBEsol on the mesh": 27.2}, "core's_part_of_a_in_HSE06_MHz": -1.95, "axial_b_MHz": {"HSE06": 2.65, "DD-PBE0": 2.67, "r²SCAN": 2.68, "PBEsol": 2.5, "PBEsol on the mesh": 2.69}, "principal_values_in_HSE06_MHz": [33.6, 25.7, 25.6], "axis_of_b_in_HSE06": "0.95 0.14 0.29", "quadrupole_coupling_eQVzz/h_MHz": {"HSE06": 1.71, "DD-PBE0": 1.71, "r²SCAN": 1.73, "PBEsol": 1.67, "PBEsol on the mesh": 1.62}, "η_in_HSE06": 0.09}, {"nucleus": "²⁷Al", "count": 2, "place_Å": "-2.41 3.18 1.25", "from_the_nearest_atom_with_the_most_spin_Å": 3.16, "neighbours": "4 N at 1.88 to 1.90 Å", "spin_on_each_atom": {"HSE06": 0.008, "DD-PBE0": 0.008, "r²SCAN": 0.008, "PBEsol": 0.009, "PBEsol on the mesh": 0.008}, "spin_in_its_sphere_in_HSE06": {"s": 0.001, "p": 0.001, "d": 0.001}, "isotropic_a_MHz": {"PBEsol": 15.2, "PBEsol on the mesh": 10.8}, "axial_b_MHz": {"HSE06": 0.75, "DD-PBE0": 0.75, "r²SCAN": 0.75, "PBEsol": 0.73, "PBEsol on the mesh": 0.72}, "principal_values_in_HSE06_MHz": [13.9, 11.8, 11.5], "axis_of_b_in_HSE06": "0.79 0.07 -0.61", "quadrupole_coupling_eQVzz/h_MHz": {"HSE06": -2.26, "DD-PBE0": -2.26, "r²SCAN": -2.2, "PBEsol": -2.23, "PBEsol on the mesh": -2.23}, "η_in_HSE06": 0.92}, {"nucleus": "²⁷Al", "count": 2, "place_Å": "0.76 -2.25 1.21", "from_the_nearest_atom_with_the_most_spin_Å": 3.13, "neighbours": "4 N at 1.88 to 1.90 Å", "spin_on_each_atom": {"HSE06": 0.004, "DD-PBE0": 0.004, "r²SCAN": 0.002, "PBEsol": 0.005, "PBEsol on the mesh": 0.005}, "spin_in_its_sphere_in_HSE06": {"s": -0.001, "p": -0.002}, "isotropic_a_MHz": {"HSE06": -9.84, "DD-PBE0": -9.85, "r²SCAN": -10.1, "PBEsol": -7.94, "PBEsol on the mesh": -7.81}, "axial_b_MHz": {"HSE06": 0.36, "DD-PBE0": 0.36, "r²SCAN": 0.26, "PBEsol": 0.37, "PBEsol on the mesh": 0.4}, "principal_values_in_HSE06_MHz": [-10.5, -9.95, -9.11], "axis_of_b_in_HSE06": "-0.44 0.90 0.04", "quadrupole_coupling_eQVzz/h_MHz": {"HSE06": -2.93, "DD-PBE0": -2.93, "r²SCAN": -2.84, "PBEsol": -2.9, "PBEsol on the mesh": -2.86}, "η_in_HSE06": 0.75}, {"nucleus": "²⁷Al", "count": 2, "caution": "Some of these results are doubtful; see the notes after them.", "place_Å": "2.29 -4.93 1.24", "from_the_nearest_atom_with_the_most_spin_Å": 6.21, "neighbours": "4 N at 1.88 to 1.90 Å", "spin_on_each_atom": {"HSE06": 0.002, "DD-PBE0": 0.002, "r²SCAN": 0.002, "PBEsol": 0.003, "PBEsol on the mesh": 0.002}, "spin_in_its_sphere_in_HSE06": {"s": 0.001}, "isotropic_a_MHz": {"HSE06": 9.34, "DD-PBE0": 9.41, "r²SCAN": 10.3, "PBEsol": 13.4, "PBEsol on the mesh": 6.62}, "axial_b_MHz": {"HSE06": 0.18, "DD-PBE0": 0.18, "r²SCAN": 0.2, "PBEsol": 0.17, "PBEsol on the mesh": 0.24}, "principal_values_in_HSE06_MHz": [9.7, 9.29, 9.02], "axis_of_b_in_HSE06": "0.23 0.91 -0.35", "quadrupole_coupling_eQVzz/h_MHz": {"HSE06": 1.87, "DD-PBE0": 1.87, "r²SCAN": 1.84, "PBEsol": 1.82, "PBEsol on the mesh": 1.79}, "η_in_HSE06": 0.14, "notes_on_the_results": {"caution": ["Between the one k-point and the mesh, PBEsol differs by over a third in this shell's largest hyperfine coupling, so every method is rough there."]}}], "agreement_between_methods": {"about": "Each is against HSE06. The overlap is 1 − Σ|s − s′|/Σ(|s| + |s′|) over all atoms, and is 1 where their spins are the same. The counts and the mean are over the shells above that have a principal value of 5 MHz or more in HSE06, and the mean is of the changes' sizes, in the principal value whose axis lies nearest to that of HSE06's largest. DD-PBE0 has nearly HSE06's share of exact exchange in this host, so their agreement is little test.", "DD-PBE0": {"overlap_of_the_atoms'_spins": 1.0, "shells_with_the_same_sign_of_a": "8 of 8", "same_strongest_shell": true, "mean_change_in_the_largest_principal_value_percent": 1}, "r²SCAN": {"overlap_of_the_atoms'_spins": 0.98, "shells_with_the_same_sign_of_a": "8 of 8", "same_strongest_shell": true, "mean_change_in_the_largest_principal_value_percent": 6}, "PBEsol": {"overlap_of_the_atoms'_spins": 0.94, "shells_with_the_same_sign_of_a": "8 of 8", "same_strongest_shell": true, "mean_change_in_the_largest_principal_value_percent": 20}}, "host_crystal": {"space_group": "P6_3mc", "primitive_cell_Å": ["3.1071 0.0000 0.0000", "-1.5536 2.6908 0.0000", "0.0000 0.0000 4.9789"], "supercell_matrix": [[-4, 0, 0], [1, -2, 2], [2, 5, 0]], "nearest_image_Å": 12.4}, "run_times": ["a rough start in PBEsol or PBEsol+U, an HSE06 relaxation, and the couplings in HSE06 and then in the three other methods, and in PBEsol on a mesh, in VASP (160 atoms): 2,874 s on 16 vCPUs (AMD EPYC)."]}